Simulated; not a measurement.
{"formula": "MnScPaO6", "space_group": "P312", "property": "electric field gradients and quadrupole couplings", "method": {"name": "r²SCAN+U (U = 1.7 eV on Mn)", "program": "dft", "known_error": "In our tests on 74 crystals, none a known magnet or with a U, 83 quadrupole couplings lay typically 10% from the measured ones, but small ones can be far off, and in four salts with nearly degenerate d orbitals Fe's Mössbauer splittings were mostly 1.6 to 3 times too large."}, "notes": ["The gradients are for atoms at rest. Vzz is the tensor's principal value of largest size. A coupling is the size of eQVzz/h, for the isotope's tabulated quadrupole moment Q (Stone, IAEA, INDC(NDS)-0833, 2021).", "Spin–orbit coupling is left out, which can move the gradients at and beside Pa. In our tests it moved some heavy elements' by next to nothing, and Bi's in Bi₂Se₃ by over half.", "The gradients are those of the magnetic state, whose order, uneven filling of the orbitals or slight distortion can give a site a gradient or an asymmetry that the structure's symmetry forbids. Where it makes a site's atoms differ, the largest is given. An NQR line leaves out the hyperfine field of that order, which would split it.", "The remaining notes are on the crystal's structure and ground state.", "Few compounds of Pa have been made, so a missing competing phase is likelier than usual.", "In our tests on oxides, the gap in r²SCAN with a U missed measured ones by 0.5 eV on average, and was about as often too wide as too narrow.", "r²SCAN+U can choose the wrong magnetic order, or give one to a crystal that really has none."], "values": {"sites": {"Mn": {"Vzz_1e21_V_per_m2": -0.3, "asymmetry": 0.0, "isotope": "55Mn", "quadrupole_coupling_size_MHz": 2.37, "highest_NQR_line_MHz": 0.712}, "Sc": {"Vzz_1e21_V_per_m2": 2.19, "asymmetry": 0.0, "Vzz_axis": "along c", "isotope": "45Sc", "quadrupole_coupling_size_MHz": 11.6, "highest_NQR_line_MHz": 2.49}, "Pa": {"Vzz_1e21_V_per_m2": null}, "O": {"Vzz_1e21_V_per_m2": 6.97, "asymmetry": 0.39, "isotope": "17O", "quadrupole_coupling_size_MHz": 4.31, "highest_NQR_line_MHz": 1.26}}}, "structure": {"cell": {"a": 5.114, "c": 4.757}, "sites": [["Mn", "1a", 0, 0, 0], ["Sc", "1c", "1/3", "2/3", 0], ["Pa", "1f", "2/3", "1/3", 0.5], ["O", "6l", 0.3078, 0.0002, 0.7719]], "relaxed_in": "r²SCAN+U (U = 1.7 eV on Mn)", "starting_structure": "a calculated one from the Alexandria database"}, "ground_state": {"method": "r²SCAN+U", "program": "dft", "energy_above_hull_meV_per_atom": 54, "magnetic_order": "antiferromagnetic"}, "notes_on_the_results": {"notes": ["In 10²¹ V/m², Vzz comes out as −23.4 (asymmetry 0.00) at Pa. That isn't given as a value, since the f shell may be partly filled, and this calculation can't be relied on for which of its orbitals are filled."]}, "run_times": {"this_property": ["r²SCAN+U single point with electric field gradients (18 atoms, 256 k-points, spin-polarised): 25 s on 16 vCPUs (Intel Xeon)."]}}